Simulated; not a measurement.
{"guest": "I", "face": "tetragonal MoSi₂(112)", "about": "I in place of Mo, from the face inwards. That bears on whether it gathers at the face of a growing film of MoSi2, or is buried in it. The face was cut from the crystal with a = 3.22, c = 7.87 Å, with Si outermost. Its outer atoms shift off their symmetric places, in patterns that lie within 0.02 eV a cell of one another.", "method": "Plane-wave PAW DFT in VASP 6.6.1, with its usual datasets at 450 eV. rev-vdW-DF2 made the structures, from the proposals of the learned potential PET-MAD. RPBE, BEEF-vdW and r²SCAN+rVV10 are single points on those, with all lengths scaled to each one's own lattice. The face is an ideal one, in a small cell with no other defect, and energies are electronic unless they say otherwise. The slab is Mo20Si48, 10.3 Å thick with its lowest 20 atoms held, in a cell of 0.83 nm² by 24 Å. Its k-mesh is 3×2 shifted for structures and 4×4 shifted for energies, which are extrapolated from a Gaussian smearing of 0.2 eV, and have a dipole correction. The slab's runs have no spin, and each state was tested for a magnet from one start in rev-vdW-DF2. As the clean slab relaxed, an atom moved by 0.34 Å from the ideal cut. Against rev-vdW-DF2's, lengths are +0.5% in RPBE, +0.0% in BEEF-vdW, -0.5% in r²SCAN+rVV10. The guest is counted from HI less ½ H2, in the gas, and the atom that it replaces from solid Mo, which needn't be in equilibrium with this compound.", "search": "One Mo atom was replaced in each of 3 of its planes. At each site, PET-MAD relaxed 32 starts up to 1.5 Å off the site, and DFT the lowest one or two that stayed within 2.4 Å of it and left the other atoms on theirs. Any structure in which whole planes of the film had slid was set aside, even if lower, since these values are for the unfaulted film. The guest may be lower between the atoms, on top of the face, or where a neighbour has filled the site, none of which is sought here, and nor is any barrier.", "known_errors": ["Our check against measurements, mostly quoted ones, had only lone atoms in pure metals, with no halogen and only two on a lattice site. It added the interstitials' zero-point energies. For the deepest H's energy against the enthalpy of solution in the bulk, in 14 cases (H), rev-vdW-DF2 was off by a mean 0.11 eV (24% of their mean size), and by 21% in the changes between them, which met our mark. The first figure is 42% in RPBE, 52% in BEEF-vdW and 23% in r²SCAN+rVV10. For the face's state against the deepest, beside the enthalpy of segregation, in 15 cases (C, S, Si and H), rev-vdW-DF2 was off by a mean 0.29 eV (23% of their mean size), and by 56% in the changes between them, which missed our mark. The first figure is 25% in RPBE, 25% in BEEF-vdW and 30% in r²SCAN+rVV10. Those on a lattice site were off by 0.70 eV (50%) and 0.75 eV (79%), against measurements that we had marked beforehand as weak.", "In random samples, the differences between a case's states and tops moved by a mean 0.01 eV (1% of their mean size) and at most 0.10 eV, in 174 cases, with two more k-points each way in rev-vdW-DF2. Lone atoms' formation energies then moved by a mean 0.01 eV (1% of their mean size) and at most 0.14 eV, in 171 cases. The Bader charges' grid wasn't tested.", "Our DFT code, a second code with its own datasets, differed on the energies between states and tops by a mean 0.02 eV (1% of their mean size) and at most 0.14 eV, in 122 cases, and in r²SCAN+rVV10 by a mean 0.02 eV (1% of their mean size) and at most 0.15 eV, in 122 cases. It didn't repeat the formation energies.", "On lattice sites, a larger slab moved those differences in rev-vdW-DF2 by a mean 0.11 eV (13% of their mean size) and at most 0.53 eV, in 18 cases, and the formation energies by a mean 0.09 eV (5% of their mean size) and at most 0.59 eV, in 20 cases.", "Between the atoms, a larger slab moved those differences in rev-vdW-DF2 by a mean 0.08 eV (4% of their mean size) and at most 0.37 eV, in 9 cases, and the formation energies by a mean 0.05 eV (4% of their mean size) and at most 0.20 eV, in 9 cases.", "With three times the starts, on the same potential, 1 of 119 states and 1 of 15 tops were new or over 0.05 eV lower."], "sites": [{"site_under_the_outermost_atoms_Å": 1.1, "outcome": "No minimum was found with the guest on that site. DFT's starts ended 2 with the guest over 2.4 Å from the site."}, {"site_under_the_outermost_atoms_Å": 3.1, "the_guest_lies": "in the site", "formation_energy_eV": {"rev-vdW-DF2": 6.31, "RPBE": 7.17, "BEEF-vdW": 6.96, "r²SCAN+rVV10": 7.49, "range": "1.18 eV, 17% of their mean size", "signs": "agree"}, "energy_over_that_at_5.0_Å_eV": {"rev-vdW-DF2": -0.97, "RPBE": -0.93, "BEEF-vdW": -0.94, "r²SCAN+rVV10": -1.02, "range": "0.09 eV, 9% of their mean size", "signs": "agree"}, "in_rev-vdW-DF2": {"move_off_the_site_Å": 0.6, "height_over_the_clean_face's_outermost_atoms_Å": -2.77, "nearest_neighbours_Å": {"Si": [2.66, 2.71, 2.77, 2.86, 2.98, 3.05, 3.06, 3.11, 3.11], "Mo": [2.74, 2.92]}, "bader_charge_e": -0.26, "largest_move_of_a_film_atom_Å": 1.06, "it_and_its_neighbours_Å": "I 0.00 0.00 -2.77; Si -2.33 -1.19 -2.29; Si -2.07 1.44 -3.76; Mo -1.84 1.24 -1.16; Si 0.37 -2.32 -1.31; Si 0.52 -2.22 -4.50; Mo -1.75 -0.91 -4.93; Si 0.46 2.53 -1.28; Si 0.52 0.19 -5.77; Si 0.50 2.55 -4.38; Si 2.93 -0.99 -2.43; Si 2.67 1.31 -3.68"}}, {"site_under_the_outermost_atoms_Å": 5.0, "the_guest_lies": "in the site", "formation_energy_eV": {"rev-vdW-DF2": 7.28, "RPBE": 8.1, "BEEF-vdW": 7.9, "r²SCAN+rVV10": 8.52, "range": "1.24 eV, 16% of their mean size", "signs": "agree"}, "in_rev-vdW-DF2": {"move_off_the_site_Å": 0.63, "height_over_the_clean_face's_outermost_atoms_Å": -4.41, "nearest_neighbours_Å": {"Si": [2.66, 2.69, 2.7, 2.76, 2.77, 2.94, 2.95, 3.08, 3.08, 3.23], "Mo": [2.81, 2.82]}, "bader_charge_e": -0.31, "largest_move_of_a_film_atom_Å": 1.11, "it_and_its_neighbours_Å": "I 0.00 0.00 -4.41; Si -0.01 -2.48 -3.45; Si -0.01 2.51 -3.45; Si -0.07 -0.05 -1.72; Si 2.48 -1.22 -4.33; Si -2.50 -1.21 -4.32; Mo 2.21 1.08 -3.06; Mo -2.23 1.08 -3.05; Si 2.36 1.15 -5.74; Si -2.38 1.15 -5.73; Si -0.01 2.32 -6.43; Si -0.01 -2.30 -6.46; Si -0.01 0.01 -7.64"}}], "doubts": ["Some of these results are doubtful; see the notes after them."], "notes_on_the_results": {"doubts": ["The state at 3.1 Å isn't the lowest that was found. A structure with one of the film's atoms moved by over 1.5 Å lies 3.69 eV lower, in rev-vdW-DF2 on the structures' mesh, and such structures weren't sought for themselves.", "The state at 5.0 Å isn't the lowest that was found. A structure with one of the film's atoms moved by over 1.5 Å lies 0.40 eV lower, in rev-vdW-DF2 on the structures' mesh, and such structures weren't sought for themselves."]}, "run_times": ["rev-vdW-DF2 single points on a crystal at several volumes in VASP, 2 runs (1 to 3 atoms): 353 to 444 s each on 16 vCPUs (AMD EPYC).", "RPBE single points on a crystal at several volumes in VASP, 2 runs (1 to 3 atoms): 25 to 72 s each on 16 vCPUs (AMD EPYC).", "BEEF-vdW single points on a crystal at several volumes in VASP, 2 runs (1 to 3 atoms): 420 to 454 s each on 16 vCPUs (AMD EPYC).", "r²SCAN+rVV10 single points on a crystal at several volumes in VASP, 2 runs (1 to 3 atoms): 94 to 568 s each on 16 vCPUs (AMD EPYC).", "a search with the learned potential PET-MAD, 4 runs (68 atoms): 81 to 220 s each on 16 vCPUs (AMD EPYC, Intel Xeon).", "rev-vdW-DF2 relaxation of a slab in VASP, with the learned potential PET-MAD choosing the steps, 9 runs (68 atoms): 554 to 2,025 s each on 16 vCPUs (AMD EPYC, Intel Xeon).", "rev-vdW-DF2 single point on a slab in VASP, with Bader's charges by critic2, 3 runs (68 atoms): 476 to 712 s each on 16 vCPUs (AMD EPYC).", "RPBE, BEEF-vdW and r²SCAN+rVV10 single points on a slab in VASP, 3 runs (68 atoms): 2,024 to 3,136 s each on 16 vCPUs (AMD EPYC, Intel Xeon).", "rev-vdW-DF2 test for spin in VASP, 3 runs (68 atoms): 878 to 1,115 s each on 16 vCPUs (AMD EPYC, Intel Xeon).", "rev-vdW-DF2 relaxation of a molecule, and its single points in four functionals, in VASP, 2 runs (2 atoms): 132 to 291 s each on 16 vCPUs (AMD EPYC, Intel Xeon)."]}